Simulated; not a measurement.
{"formula": "C15H15MnN4O5", "space_group": "P-1", "property": "refractive index and optical absorption", "method": {"name": "r²SCAN+rVV10 by independent particles, moved to HSE06's gap, without excitons, local fields, phonons or spin–orbit coupling", "program": "dft", "known_error": "In our tests on three crystals of molecules or rare-gas atoms the refractive index was 6 to 9% too high, partly because their relaxed cells are denser than the measured ones."}, "notes": ["The onsets rest on HSE06's gap, which is too narrow in such crystals, and leave out excitons, which lower a real edge and so take back much of that error, or reverse it. In our two tests, that gap lay 0.3 and 0.4 eV above the measured edge of absorption.", "Coordinates of k are in the reciprocal axes of the conventional cell.", "The remaining notes are on the crystal's structure and ground state.", "In a crystal of molecules, the gap in r²SCAN+rVV10 was typically 35 to 45% narrower than by G₀W₀ in our tests."], "structure": {"cell": {"a": 8.017, "b": 10.202, "c": 10.596, "alpha": 103.88, "beta": 111.47, "gamma": 92.39}, "sites": [["Mn", "2i", 0.2116, 0.1582, 0.2842], ["C", "2i", 0.0226, 0.3866, 0.1692], ["C", "2i", 0.0423, 0.6759, 0.3527], ["C", "2i", 0.1392, 0.5668, 0.4048], ["C", "2i", 0.1475, 0.3315, 0.0918], ["C", "2i", 0.1868, 0.1059, 0.4243], ["C", "2i", 0.1866, 0.9838, 0.1889], ["C", "2i", 0.2122, 0.9142, 0.8337], ["C", "2i", 0.2132, 0.0524, 0.8115], ["C", "2i", 0.2543, 0.5645, 0.5382], ["C", "2i", 0.2966, 0.7269, 0.8991], ["C", "2i", 0.3106, 0.4353, 0.5247], ["C", "2i", 0.3627, 0.8497, 0.8897], ["C", "2i", 0.3922, 0.62, 0.9555], ["C", "2i", 0.44, 0.3846, 0.6378], ["C", "2i", 0.4474, 0.148, 0.3605], ["O", "2i", 0.1593, 0.3851, 0.0023], ["O", "2i", 0.172, 0.0747, 0.5176], ["O", "2i", 0.1794, 0.8692, 0.1383], ["O", "2i", 0.2315, 0.2353, 0.1295], ["O", "2i", 0.4053, 0.8715, 0.5886], ["N", "2i", 0.0603, 0.8337, 0.8078], ["N", "2i", 0.114, 0.7207, 0.8488], ["N", "2i", 0.1309, 0.4427, 0.3183], ["N", "2i", 0.233, 0.3607, 0.3899], ["H", "2i", 0.0429, 0.5335, 0.8739], ["H", "2i", 0.0692, 0.7656, 0.4408], ["H", "2i", 0.085, 0.7045, 0.2749], ["H", "2i", 0.1039, 0.3566, 0.6988], ["H", "2i", 0.0986, 0.0576, 0.7189], ["H", "2i", 0.2098, 0.1277, 0.9031], ["H", "2i", 0.2958, 0.6472, 0.6334], ["H", "2i", 0.3367, 0.0808, 0.7978], ["H", "2i", 0.3387, 0.5185, 0.8823], ["H", "2i", 0.3712, 0.3157, 0.6739], ["H", "2i", 0.3763, 0.6156, 0.0526], ["H", "2i", 0.5032, 0.8865, 0.9182], ["H", "2i", 0.4651, 0.6706, 0.3984], ["H", "2i", 0.4641, 0.3586, 0.023], ["H", "2i", 0.5172, 0.4709, 0.7279]], "relaxed_in": "r²SCAN+rVV10", "starting_structure": "a measured one from the Crystallography Open Database"}, "values": {"refractive_index_at_long_wavelengths": 1.75, "electronic_permittivity": 3.06, "refractive_index_at_589_nm": 1.79, "refractive_index_at_589_nm_by_polarisation": {"at 30° from c": 1.72, "at 59° from b": 1.76, "at 31° from b": 1.87}, "birefringence_at_long_wavelengths": 0.136, "birefringence_at_589_nm": 0.146, "abbe_number": 27, "onset_of_direct_absorption_at_1_per_μm_eV": 4.7, "onset_above_band_gap_eV": 0.03, "onset_of_direct_absorption_at_10_per_μm_eV": 4.72, "direct_absorption_at_589_nm_per_μm": 0, "efficiency_of_an_ideal_solar_cell_0.5_μm_thick_by_direct_absorption_percent": 0.0}, "ground_state": {"method": "r²SCAN+rVV10", "program": "dft", "energy_above_hull_meV_per_atom": 241, "magnetic_order": "none"}, "notes_on_the_results": {"notes": ["Every transition is moved up by 1.22 eV, which makes the least direct gap 4.70 eV, as in HSE06. The band gap in HSE06 is 4.67 eV, and without phonons nothing is absorbed between the two.", "The transition across r²SCAN+rVV10's least direct gap, at a point near k = (0.43, −0.41, 0.14), is weak: its Kane energy 2|p|²/m is 0.26 eV, as a mean over polarisations. The first transition at that point whose mean Kane energy is 1 eV or more lies 1.28 eV higher. But absorption is strong just above that gap, so the transition across the least direct gap doesn't describe the edge.", "Some polarisation reaches 1 per μm at 4.70 eV, and at 5.03 eV all of them do, a spread of 0.34 eV. The first polarisation lies at 23° from a and the last at 30° from a, 7° apart.", "Up to 12 eV, the mean ε₂, smoothed by 0.1 eV, has peaks of 2.0 at 4.8 eV, 4.5 at 6.4 eV and 2.5 at 8.3 eV."]}, "run_times": {"this_property": ["HSE06 single point with band energies (80 atoms, 8 k-points, bands at 5 k-points): 28 s on 32 vCPUs (AMD EPYC).", "r²SCAN+rVV10 single point with independent-particle optics (80 atoms, 36 k-points, 340 bands, k·p interpolation between the k-points): 47 s on 16 vCPUs (AMD EPYC).", "r²SCAN+rVV10 single point with independent-particle optics (80 atoms, 36 k-points, 1 k-point for the optics, 121 empty bands): 41 s on 16 vCPUs (AMD EPYC).", "Together these used 38 vCPU-minutes."]}}